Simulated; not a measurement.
{"formula": "Sr3Te2S", "space_group": "I4/mmm", "property": "point defect", "of": {"defect": "La on Sr's site", "site": ["Sr", "4e", 0, 0, 0.3433]}, "method": {"name": "r²SCAN+rVV10 supercell at one k-point, searched from several starting structures in PBEsol, corrected for its size, and set against HSE06's band edges", "program": "VASP 6.6.1, with our DFT code for the band edges and the permittivity, and pydefect 0.10.1 for the correction"}, "notes": ["Charges from +1 to −3 were calculated, in a supercell of 54 atoms whose images lie 13.7 Å apart. There, at one mean-value k-point, away from Γ, VASP relaxed 21 defect structures with PBEsol, and then, with r²SCAN+rVV10, the best at each charge that the defect held. A relaxation stops, often at its first step in the second functional, once it is predicted to gain under 4 meV more in the first or 8 meV in the second, and that gain is counted. One that runs out of steps may have up to 50 meV left. The size correction (after Kumagai and Oba) uses a static permittivity of 10.3 to 15.3 by axis. Of two sites it is on the one that is lowest at a charge of +1, by 0.03 eV in PBEsol. Its other charges were started only there, and on another site its levels may differ.", "The remaining notes are on the crystal's structure and ground state.", "The gap in r²SCAN+rVV10 is typically 20 to 30% too narrow, by our tests.", "With spin–orbit coupling a gap in r²SCAN+rVV10 is usually too narrow, so it needn't be nearer the real one than the gap without."], "caution": "Some of these results are doubtful; see the notes after them.", "structure": {"cell": {"a": 4.589, "c": 19.305}, "sites": [["Sr", "2a", 0, 0, 0], ["Sr", "4e", 0, 0, 0.3433], ["Te", "4e", 0, 0, 0.168], ["S", "2b", 0, 0, 0.5]], "relaxed_in": "r²SCAN+rVV10", "starting_structure": "a calculated one from the Alexandria database"}, "values": {"host_band_gap_eV": 2.5, "stable_charges": [1, 0], "further_charges_may_be_stable": true, "transition_levels": [{"charges": "+1/0", "above_valence_band_eV": 2.48, "below_conduction_band_eV": 0.03, "kind": "shallow donor"}], "formation_energy_with_fermi_level_at_valence_band_top_eV": {"+1": -1.68, "0": 0.8}, "formation_energy_with_fermi_level_in_mid_gap_eV": -0.43, "growth_for_these_energies": {"favours_the_defect": "most", "chemical_potentials_from_elements_at_0_K_eV": {"La": 0.0, "Sr": -0.05}, "in_equilibrium_with": ["the phases into which the crystal would decompose, in its place", "solid SrS from the Materials Project", "solid LaS from the Materials Project"]}}, "ground_state": {"method": "r²SCAN+rVV10", "program": "our DFT code", "energy_above_hull_meV_per_atom": 64, "magnetic_order": "none"}, "notes_on_the_results": {"notes": ["Aligned by the mean electrostatic potential, HSE06's valence-band top lies 0.28 eV below r²SCAN+rVV10's, and its conduction-band bottom 0.15 eV above r²SCAN+rVV10's, whose gap is 2.07 eV with the supercell's settings. These values leave out spin–orbit coupling, which narrows the ground state's gap by 0.26 eV. Unless it is said below, a deep level stays put while those edges move, so its depth changes by that edge's shift.", "The level (+1/0) is shallow: no deeper state of its electron was found by a search that began in PBEsol, and a hydrogen-like model with a calculated band mass of 0.36 free-electron masses binds it by roughly 0.027 eV.", "At a charge of +1, it has 1 S at 2.87 Å and 5 Te at 3.22 to 3.37 Å, where Sr had 1 S at 3.03 Å and 5 Te at 3.25 to 3.38 Å.", "These energies put the crystal 64 meV per atom above its competing phases of other formulas, so it is taken as level with them, which narrows the chemical potentials' range or fixes them.", "Where La has a partly filled d or f shell, its levels are less sure, since r²SCAN misplaces such a shell. At a charge of −1 the extra electrons spread widely from each of the search's usual starting structures that settled in PBEsol, whose conduction band lies too low. So four distorted starting structures were relaxed again at a k-point where that band lies 0.25 eV higher. None gave a settled structure with those electrons localised in the gap. A DX centre isn't ruled out.", "With the Fermi level at the valence-band top, the formation energy is 3.77 eV at a charge of −1, 6.76 eV at −2 and 10.15 eV at −3. By these runs those charges are never stable, and in a larger cell the defect may not keep them.", "With the Fermi level less than 1.68 eV above the valence-band top its energy is below zero, so it would form until it had pushed the Fermi level back. No growth is in equilibrium with so unstable a crystal. Its own atoms' chemical potentials are on average 0.06 eV higher than those that are used, and one element's may be many times that, which would shift the formation energies, but not the levels.", "Only the nearest neighbours are listed, so longer bonds may be left out. HSE06 often makes so wide a gap too narrow, by a few tenths of an eV or, in the widest, by over 2 eV, so levels may lie further from one edge or both than is given, and one just inside the true gap may be missed. The edges' error also passes into the formation energies of charged states, and of those with a shallow or localised carrier."], "on_the_method": {"known_error": "Twenty donors' levels were 0.15 eV from measured ones on average, but the seven deeper than 0.1 eV were 0.4 off and the worst 1.4; formation energies were 0.5 eV off for Schottky and Frenkel pairs, nearly all in halides, and a like calculation of neutral oxygen vacancies was 0.8 eV off."}}, "run_times": {"this_property": ["Our DFT code, r²SCAN single point, 2 runs (6 atoms): 5 s (75 k-points) and 7 s (243 k-points) on 4 vCPUs (AMD EPYC).", "Our DFT code, r²SCAN single point with band energies, 4 runs (6 atoms): from 5 s (75 k-points, bands at 6 k-points) to 10 s (75 k-points, bands at 50 k-points) on 4 vCPUs, summing to 30 s.", "Our DFT code, HSE06 single point with band energies (6 atoms, 75 k-points, bands at 3 k-points): 66 s on 16 vCPUs (Intel Xeon).", "Our DFT code, r²SCAN DFPT Γ-point phonons, permittivity and Born charges with their ground state (6 atoms, 72 k-points, further k-points of its own for the field's response): 26 s on 16 vCPUs (Intel Xeon).", "pydefect, finite-size charge corrections, 24 runs: 2 to 3 s each on 4 vCPUs, summing to 55 s.", "Its runs, timed or not, include those on the perfect crystal, and any on an element, but not those behind its hull of competing phases."]}}